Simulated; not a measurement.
{"formula": "Zr3Pd4Ga4", "space_group": "Immm", "property": "plasma frequency and Fermi velocity", "method": {"name": "r²SCAN", "program": "The DFT code and BoltzTraP2 26.3.1", "known_error": "In our tests on 28 metals, its plasma frequencies missed the measured ones by 13% in the median and were mostly too high, most of all in the magnets Fe and FeSn, at 1.7 and 2.6 times the measured."}, "notes": ["BoltzTraP2 interpolated the bands from 4096 irreducible k-points. The sums over the Fermi surface are at 300 K, without spin–orbit coupling. The plasma frequency is Drude's, unscreened. All electrons are taken to have one mean free path λ, which isn't calculated. Correlations that make electrons heavier are left out."], "structure": {"cell": {"a": 3.107, "b": 4.371, "c": 27.48}, "sites": [["Zr", "2a", 0, 0, 0], ["Zr", "4j", 0.5, 0, 0.3618], ["Pd", "4i", 0, 0, 0.4517], ["Pd", "4j", 0.5, 0, 0.1875], ["Ga", "4i", 0, 0, 0.2644], ["Ga", "4j", 0.5, 0, 0.0946]], "relaxed_in": "r²SCAN", "starting_structure": "a calculated one from the Alexandria database"}, "values": {"plasma_frequency_eV": 4.05, "rms_fermi_velocity_1e5_m_per_s": 4.49, "resistivity_times_mean_free_path_1e-16_ohm_m2": 14.4, "lowest_plasma_frequency_eV": 1.96, "highest_plasma_frequency_eV": 5.47, "resistivity_times_mean_free_path_along_best_axis_1e-16_ohm_m2": 7.71, "resistivity_times_mean_free_path_along_worst_axis_1e-16_ohm_m2": 53.8}, "ground_state": {"method": "r²SCAN", "program": "dft", "energy_above_hull_meV_per_atom": 104, "magnetic_order": "none"}, "notes_on_the_results": {"notes": ["The plasma frequency is 5.47 eV along a, 3.94 along b and 1.96 along c, with a root mean square of 4.05. On their own k-mesh, these sums have 0.53 states per eV and atom at the Fermi level.", "The resistivity times λ is 7.71 × 10⁻¹⁶ Ω m² along a, 16.7 along b and 53.8 along c, with a harmonic mean of 14.4."]}, "run_times": {"this_property": ["r²SCAN single point with band energies, 13 runs (11 atoms, 320 k-points): from 14 s (bands at 206 k-points) to 72 s (bands at 686 k-points) on 16 vCPUs, summing to 8.0 min.", "BoltzTraP2, band interpolation and Boltzmann transport, 4 runs (11 atoms, 10 bands): from 5 s (107 irreducible k-points) to 13 s (1,371 irreducible k-points) on 4 vCPUs (AMD EPYC), summing to 31 s.", "BoltzTraP2, band interpolation and Boltzmann transport (11 atoms, 10 bands, 4,096 irreducible k-points): 50 s on 32 vCPUs (AMD EPYC).", "Together these used 2.6 vCPU-hours."]}}